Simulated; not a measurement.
{"formula": "Ba2Ni", "space_group": "C2/m", "property": "plasma frequency and Fermi velocity", "method": {"name": "r²SCAN+rVV10", "program": "The DFT code and BoltzTraP2 26.3.1", "known_error": "In our tests on 28 metals, its plasma frequencies missed the measured ones by 13% in the median and were mostly too high, most of all in the magnets Fe and FeSn, at 1.7 and 2.6 times the measured."}, "notes": ["BoltzTraP2 interpolated the bands from 314 irreducible k-points. The sums over the Fermi surface are at 300 K, without spin–orbit coupling. The plasma frequency is Drude's, unscreened. All electrons are taken to have one mean free path λ, which isn't calculated. Correlations that make electrons heavier are left out.", "These are the figures of the magnetic order that is given, and can change much with that order.", "The remaining notes are on the crystal's structure and ground state.", "r²SCAN+rVV10 can give a metal moments that are too large, or that the real one lacks, and can choose the wrong order."], "caution": "The crystal's structure or ground state is in some doubt; see the notes after the results.", "structure": {"cell": {"a": 16.408, "b": 4.314, "c": 7.552, "beta": 103.13}, "sites": [["Ba", "4i", 0.094, 0, 0.2698], ["Ba", "4i", 0.3389, 0, 0.2312], ["Ni", "4i", 0.2563, 0, 0.5522]], "relaxed_in": "r²SCAN+rVV10", "starting_structure": "a calculated one from the Alexandria database"}, "values": {"plasma_frequency_eV": 1.43, "rms_fermi_velocity_1e5_m_per_s": 2.07, "resistivity_times_mean_free_path_1e-16_ohm_m2": 54.9, "lowest_plasma_frequency_eV": 1.15, "highest_plasma_frequency_eV": 1.63, "resistivity_times_mean_free_path_along_best_axis_1e-16_ohm_m2": 41.6, "resistivity_times_mean_free_path_along_worst_axis_1e-16_ohm_m2": 81.2}, "ground_state": {"method": "r²SCAN+rVV10", "program": "dft", "energy_above_hull_meV_per_atom": 39, "magnetic_order": "antiferromagnetic"}, "notes_on_the_results": {"notes": ["The plasma frequency is 1.63 eV along b, 1.48 at 26° from [10−1] and 1.15 at 15° from [101], with a root mean square of 1.43. On their own k-mesh, these sums have 0.79 states per eV and atom at the Fermi level.", "The resistivity times λ is 41.6 × 10⁻¹⁶ Ω m² along b, 54.7 at 24° from [10−1] and 81.2 at 17° from [101], with a harmonic mean of 54.9.", "The remaining notes are on the crystal's structure and ground state.", "Learned potentials relaxed some other structures of this formula and put them higher, and DFT didn't calculate them, so one may still be lower."]}, "run_times": {"this_property": ["r²SCAN+rVV10 single point with band energies, 5 runs (12 atoms, 196 k-points, spin-polarised): from 63 s (bands at 125 k-points) to 2.1 min (bands at 320 k-points) on 16 vCPUs (AMD EPYC), summing to 8.1 min.", "BoltzTraP2, band interpolation and Boltzmann transport, 3 runs (12 atoms, 18 bands): from 3 s (43 irreducible k-points) to 4 s (314 irreducible k-points) on 4 vCPUs (Intel Xeon), summing to 10 s.", "Together these used 2.2 vCPU-hours."]}}